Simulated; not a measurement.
{"formula": "Ti6FePd", "space_group": "C2/m", "property": "optical response and colour of a metal", "method": {"name": "r²SCAN", "program": "dft", "known_error": "In our tests on 21 metals, its reflectance near 633 nm missed the measured one by 4 percentage points in the median, but by 19 to 28 in copper, TiN and AuAl₂, and in an earlier test by 38 in VN."}, "notes": ["The spectrum is that of independent particles, without local fields or spin–orbit coupling. The free electrons' damping isn't calculated, but taken as 0.1 eV. The transitions between bands are smeared by 0.1 eV, and their lifetimes, which would smooth peaks and dips, are left out.", "A reflectance is a flat surface's at normal incidence, and the colour is that of its mirror reflection in daylight. They and ε are means over polarisations. The film is free-standing and has that mean ε, and the sunlight is AM1.5G. The sphere is far smaller than the wavelength, and a value for a range is a mean over photon energy.", "The lowest plasmon is taken as the first energy at which ε₁ rises through zero with an ε₂ under 2, or under 5 if that zero is sharp. The strongest peak of energy loss can lie far higher. Over 8 eV ε₁ often grazes zero, so the plasmon can be many eV wide, and another zero could have counted. Its energy hasn't been tested against measurement.", "The remaining notes are on the crystal's structure and ground state.", "r²SCAN puts the magnetic metals Cr, Fe and Co too low in energy beside many of their compounds, so one that has been made can seem unstable, most of all where that element is among its competing phases."], "structure": {"cell": {"a": 5.526, "b": 8.701, "c": 5.255, "beta": 99.78}, "sites": [["Ti", "4i", 0.2456, 0, 0.4127], ["Ti", "8j", 0.1315, 0.2123, 0.756], ["Fe", "2a", 0, 0, 0], ["Pd", "2b", 0, 0.5, 0]], "relaxed_in": "r²SCAN", "starting_structure": "a calculated one from the Alexandria database"}, "values": {"unscreened_plasma_energy_of_free_electrons_eV": 2.7, "least_unscreened_plasma_energy_over_polarisations_eV": 2.36, "polarisation_of_plasmon_and_onset": "in the direction in which the crystal conducts best", "lowest_plasmon_eV": 12.69, "interband_onset_eV": null, "reflectance_percent": {"450 nm": 57, "550 nm": 57, "633 nm": 59, "650 nm": 60}, "permittivity_at_633_nm": {"ε1": -0.38, "ε2": 28}, "interband_ε2": {"0.5 eV": 63, "0.75 eV": 49, "1 eV": 45, "1.25 eV": 39, "1.5 eV": 37, "2 eV": 27, "3 eV": 19, "5 eV": 8.7}, "plasmonic_quality_−ε1/ε2_at_633_nm": 0.01, "colour_CIELAB": {"L*": 80, "a*": 1, "b*": 0, "C*": 1}, "sunlight_absorbed_by_an_opaque_piece_percent": 40, "daylight_through_a_10_nm_film_percent": 17, "width_of_hyperbolic_range_eV": 0.0, "absorption_of_a_small_sphere_in_water_um2_per_um3": {"400 to 700 nm": 11, "700 to 1350 nm": 3.6}, "mean_interband_ε2_from_800_to_2500_nm": 45}, "ground_state": {"method": "r²SCAN", "program": "dft", "energy_above_hull_meV_per_atom": 107, "magnetic_order": "none"}, "notes_on_the_results": {"notes": ["The free electrons' plasma energy is 2.70 eV (3.2 nearly perpendicular to the bc plane, 2.4 along b and 2.4 at 5° from c). The plasmon is given for light polarised in the direction in which the crystal conducts best. That polarisation's ε₁ first rises through zero at 0.68 eV, but with an ε₂ of 50 that is too damped to count as a plasmon. The lowest zero that is sharp, or has little loss, is the plasmon at 12.69 eV.", "For light polarised in the direction in which the crystal conducts best, the ε₂ of the transitions between bands is already over 1 at 0.3 eV, the lowest energy that is looked at, so no onset is given. A clear window, in which it stays under 1 just above the plasmon, is looked for only where the plasmon lies under 5 eV.", "At 633 nm, by axis, ε is −3.2 + 29i at 6° from a, −0.70 + 27i along b and 2.8 + 27i nearly perpendicular to the ab plane. Depending on the polarisation, the reflectance runs from 57 to 61%, a contrast of 4 points.", "The absorption of a small sphere of it in water has no strong, clear peak between 0.5 and 5 eV, but rises to 58 μm² per μm³ by 5 eV. The sphere's plasmon needs ε₁ near −3.5 and a small ε₂.", "From 1.59 eV to 2.59 eV, ε₁ is negative for one polarisation and positive for another, and that is the widest of several such stretches. But to count as hyperbolic it has to be larger in size than ε₂ in both, and no such range is 0.05 eV wide. Within that stretch it comes nearest at 2.13 eV, where ε is −4.1 + 25i at 10° from a and 4.2 + 26i nearly perpendicular to the ab plane."]}, "run_times": {"this_property": ["r²SCAN single point with independent-particle optics (8 atoms, 512 k-points, 133 bands, k·p interpolation between the k-points): 5.7 min on 4 vCPUs (Intel Xeon)."]}}